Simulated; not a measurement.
{"formula": "WP4O12", "space_group": "C2/c", "property": "altermagnetism and spin splitting", "method": {"name": "r²SCAN+U (U = 3 eV on W)", "program": "dft", "known_error": "Its classing of a given order agreed with a second analysis for all 137 antiferromagnets in our tests, and r²SCAN overstated the largest splitting by 40% in the one metal that we set against photoemission (Yang et al., arXiv:2405.12575)."}, "notes": ["These values belong to the calculated collinear order, which may well not be the real one, and another order would have others.", "The remaining notes are on the crystal's structure and ground state.", "The gap in r²SCAN+U may be too narrow, but a U on Mo or W can also open a gap in a crystal that is really a metal.", "The magnetic orders were compared without spin–orbit coupling, which is strong on W, and can change which is lowest.", "r²SCAN+U can choose the wrong magnetic order, or give one to a crystal that really has none."], "caution": "Some of these results are doubtful; see the notes after them.", "values": {"is_altermagnet": true, "largest_spin_moment_within_a_sphere_μB": 0.96, "wave_type": "d", "mean_splitting_in_the_top_1_eV_of_filled_states_eV": 0.008, "mean_splitting_in_the_bottom_1_eV_of_empty_states_eV": 0.01, "largest_splitting_in_those_filled_states_eV": 0.027, "is_clearly_below_other_sorts_of_order": false, "best_other_order_less_best_altermagnet_meV_per_magnetic_atom": 0.0}, "structure": {"cell": {"a": 11.96, "b": 8.332, "c": 9.968, "beta": 118.09}, "sites": [["W", "4c", 0.25, 0.25, 0], ["P", "8f", -0.0128, 0.2385, 0.0251], ["P", "8f", 0.1798, 0.002, 0.6995], ["O", "8f", 0.0379, 0.3806, 0.4108], ["O", "8f", 0.0536, 0.0956, 0.1508], ["O", "8f", 0.0654, 0.245, 0.9394], ["O", "8f", 0.1428, 0.1495, 0.5875], ["O", "8f", 0.2224, 0.0611, 0.8586], ["O", "8f", 0.2255, 0.4023, 0.8216]], "relaxed_in": "r²SCAN+U (U = 3 eV on W)", "starting_structure": "a calculated one from the Materials Project"}, "ground_state": {"method": "r²SCAN+U", "program": "dft", "energy_above_hull_meV_per_atom": 34, "magnetic_order": "antiferromagnetic"}, "notes_on_the_results": {"notes": ["In the calculated order, spins are opposed in all of the W–W pairs at 5.70 Å and in all at 6.50 Å. The real crystal's pattern can be another.", "It is an altermagnet, of d-wave type. No translation or inversion takes one spin's atoms to the other's, but a twofold rotation does. So the two spins' bands are split, with a sign that changes across two surfaces through Γ. Of the orders that were searched, the best that isn't an altermagnet lies within 0.5 meV per W of it, which is too close to rank. That compares the best order of each sort on the structure and k-points of the search's rougher runs, and so leaves out what each gains by relaxing. An order that alternates from cell to cell is no altermagnet. For each of the 5 distinct ways to double the cell, the one that is most like this order was also run, with no atom moved from this order's own relaxed structure. The lowest of those, which alternates across the (001) planes, lies within 0.5 meV per W of it, which is too close to rank. The energy that is given for the best other order counts the lowest of the doubled cells too.", "The splittings leave out spin–orbit coupling, and are between each band and the same band of the other spin at its k-point. A mean splitting is over a mesh of 251 k-points that is skewed to keep off the planes where symmetry allows no splitting. The largest splitting found in the top 1 eV of the filled states is 0.027 eV, between −0.03 and 0.00 eV from the valence top, at the zone-boundary point k = (0.5, 0.5, 0). Bands are paired in order of energy, which understates a splitting where they cross. Here k is in the reciprocal axes of the conventional cell. Spin–orbit coupling can quench or turn the moments of W, so the real order is unsure.", "The remaining notes are on the crystal's structure and ground state.", "Another structure of this formula, one from the Materials Project in space group C2/c too but with its atoms arranged differently, lies 24 meV per atom below the crystal."]}, "run_times": {"this_property": ["r²SCAN+U single point with band energies (34 atoms, 100 k-points, bands at 125 k-points, spin-polarised): 67 s on 16 vCPUs (AMD EPYC).", "r²SCAN+U single point, 6 runs (spin-polarised): from 32 s (34 atoms, 4×4×4 k-mesh) to 65 s (68 atoms, 32 k-points) on 16 vCPUs (AMD EPYC), summing to 4.5 min.", "Together these used 90 vCPU-minutes."]}}